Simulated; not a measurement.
{"formula": "Sr2AgZn4Si3", "space_group": "P-4m2", "property": "orbital make-up of the electronic states", "method": {"name": "r²SCAN, with Löwdin's projections of the states", "program": "our DFT code", "known_error": "In our tests on 61 crystals, our DFT code and VASP agreed within 0.05 eV on a centre and 1 point on a share nine times in ten, but another choice of orbitals often changes a share by 10 to 60% of itself, and typically moves a centre by 0.1 eV, or by 0.3 for an early metal's d and 0.7 for a metal's p."}, "notes": ["Our DFT code projects the states on free atoms' orbitals, made orthogonal by Löwdin's method, and our own script averages over energy, so counts and shares are approximate.", "A shell's centre is the mean energy of the middle 80% of its filled states, over all its element's atoms, and its marks are the means around their 10% and 90% points. Its count includes its share of the bonds, so a formally empty shell has one too.", "In our tests against measurement (in arXiv:1505.05245 and arXiv:2007.11150), r²SCAN put the d states of Zn and Cd 1.6 to 3.2 eV too high.", "Energies are from the Fermi level, and states are counted down to −12 eV, or −17 for Zn 3d and Si 3p. A shell may have gaps between its marks, so its centre is a mean and needn't be a level. Weight in a distant band can pull a mark far out, and the centre too.", "Densities of states are of both spins, and are converged to about 5%, except beside narrow peaks and in dips. Those at the Fermi level are averaged over about 0.1 eV, so beside a steep edge they take in its tail.", "The rest of the states lies in shells that aren't named, such as most elements' outer s, or in no orbital, as between the atoms. Most metals' empty p shells aren't projected on, so their neighbours' counts and shares take in part of that weight.", "The empty d shell of Sr is projected on for the shares, and not for the counts.", "The d shell of Sr is wide enough to take in part of the neighbours' states, so its weight at the Fermi level can be too high."], "structure": {"cell": {"a": 4.265, "c": 10.673}, "sites": [["Sr", "2g", 0, 0.5, 0.2566], ["Ag", "1a", 0, 0, 0], ["Zn", "1c", 0.5, 0.5, 0.5], ["Zn", "1d", 0, 0, 0.5], ["Zn", "2g", 0, 0.5, 0.8626], ["Si", "1b", 0.5, 0.5, 0], ["Si", "2g", 0, 0.5, 0.6318]], "relaxed_in": "r²SCAN", "starting_structure": "a calculated one from the Alexandria database"}, "values": {"filled_shells": {"Ag 4d": {"electrons_per_atom": 9.8, "centre_eV": -5.19, "lower_mark_eV": -6.4, "upper_mark_eV": -4.1}, "Zn 3d": {"electrons_per_atom": 10.0, "centre_eV": -7.68, "lower_mark_eV": -8.0, "upper_mark_eV": -7.3}, "Si 3p": {"electrons_per_atom": 4.0, "centre_eV": -2.75, "lower_mark_eV": -6.2, "upper_mark_eV": -0.8}}, "states_at_the_fermi_level_per_eV_per_atom": 0.3, "mean_states_per_eV_per_atom_in_ranges_from_the_fermi_level": {"−1.5 to 0 eV": 0.34, "−0.3 to 0 eV": 0.32, "0 to 0.3 eV": 0.28, "0 to 1.5 eV": 0.21}, "shares_at_the_fermi_level_percent": {"Si 3p": 40, "Sr 4d": 27, "Zn 3d": 2, "Ag 4d": 2, "the rest": 30}, "states_at_the_fermi_level_per_eV_per_atom_of_its_element": {"Sr 4d": 0.41, "Ag 4d": 0.05, "Zn 3d": 0.014, "Si 3p": 0.4}}, "ground_state": {"method": "r²SCAN", "program": "our DFT code", "energy_above_hull_meV_per_atom": 48, "magnetic_order": "none"}, "notes_on_the_results": {"notes": ["Within 1.5 eV of the Fermi level the density of states, per eV and atom and averaged over about 0.1 eV, is highest (0.42) at the lower end of that range. Within 1.5 eV of the Fermi level it is lowest (0.12) at +0.80 eV."]}, "run_times": {"this_property": ["Our DFT code, r²SCAN single point with density of states, 2 runs (10 atoms, 256 k-points, 1,536-point k-mesh for the density of states): 31 to 32 s each on 16 vCPUs (AMD EPYC).", "Of these, the runs added for the analysis of the shells (methods run: r²SCAN) used 8.3 vCPU-minutes.", "Of these, the runs added for the analysis of the Fermi level (methods run: r²SCAN) used 8.5 vCPU-minutes.", "A calculation may also rest on runs that weren't added for it."]}}